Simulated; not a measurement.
{"formula": "ScZr2AlC", "space_group": "P4/mmm", "property": "electric field gradients and quadrupole couplings", "method": {"name": "r²SCAN", "program": "dft", "known_error": "In our tests on 74 crystals, 83 quadrupole couplings of various elements lay typically 10% from the measured ones, and within 25% four times in five, though small ones can be far off."}, "notes": ["The gradients are for atoms at rest. Vzz is the tensor's principal value of largest size. A coupling is the size of eQVzz/h, for the isotope's tabulated quadrupole moment Q (Stone, IAEA, INDC(NDS)-0833, 2021)."], "caution": "Some of these results are doubtful; see the notes after them.", "structure": {"cell": {"a": 4.529, "c": 4.456}, "sites": [["Sc", "1a", 0, 0, 0], ["Zr", "2e", 0, 0.5, 0.5], ["Al", "1c", 0.5, 0.5, 0], ["C", "1b", 0, 0, 0.5]], "relaxed_in": "r²SCAN", "starting_structure": "a calculated one from the Alexandria database"}, "values": {"sites": {"Sc": {"Vzz_1e21_V_per_m2": -10.0, "asymmetry": 0.0, "isotope": "45Sc", "quadrupole_coupling_size_MHz": 53.4, "highest_NQR_line_MHz": 11.4}, "Zr": {"Vzz_1e21_V_per_m2": -25.0, "asymmetry": 0.2, "isotope": "91Zr", "quadrupole_coupling_size_MHz": 106, "highest_NQR_line_MHz": 31.7}, "Al": {"Vzz_1e21_V_per_m2": -0.13, "asymmetry": 0.0, "Vzz_axis": "along c", "isotope": "27Al", "quadrupole_coupling_size_MHz": 0.466, "highest_NQR_line_MHz": 0.14}, "C": {"Vzz_1e21_V_per_m2": 0.55, "asymmetry": 0.0}}}, "ground_state": {"method": "r²SCAN", "program": "dft", "energy_above_hull_meV_per_atom": 41, "magnetic_order": "none"}, "notes_on_the_results": {"notes": ["By Löwdin's projections, Al's p orbital along the axis of Vzz holds 0.89 electrons, and the two across it 0.91 each on average. These counts move charge from anions to cations, so they compare only between sites with like neighbours, and to about 0.03 electron. In our tests an imbalance of under 0.2 electron followed the gradient poorly.", "At Sc, Zr and C, a coarser mesh of k-points may change the gradient by up to a quarter, or by 0.04 × 10²¹ V/m² where it is small."]}, "run_times": {"this_property": ["r²SCAN single point with electric field gradients, 2 runs (5 atoms): 12 s (2,016 k-points) and 22 s (4,312 k-points) on 4 vCPUs (AMD EPYC).", "r²SCAN single point (5 atoms, 972 k-points): 10 s on 4 vCPUs (AMD EPYC).", "Together these used 2.9 vCPU-minutes."]}}